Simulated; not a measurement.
{"formula": "NiInGaO4", "space_group": "Imma", "property": "electronic permittivity and Born charges", "method": {"name": "HSE06 perturbation theory, with the ions held, on the structure from r²SCAN+U (U = 2.4 eV on Ni), in its magnetic order", "program": "dft", "known_error": "In our tests of HSE06 on 15 magnetic insulators, beside four in which it gave no value or didn't finish, the electronic permittivity was typically 6% from the measured one, and no crystal's mean error was much over 10%, except in two compounds of Eu, whose values were 20 and 51% too high."}, "notes": ["The indices and the reflectance, at normal incidence, hold well below the gap and above the vibrations, and the polarisability is by Clausius and Mossotti's relation. A single permittivity is a mean over directions, and the single index and the reflectance follow from the mean electronic permittivity. The principal indices are listed lowest first, and the birefringence is their spread.", "Tensors have x along a and y in the plane of a and b, and a Born tensor is that of the atom at its site's listed position, with a row for each direction of the field. An element's sites are numbered in the structure's order.", "The structure's stability wasn't tested in HSE06.", "The remaining notes are on the crystal's structure and ground state.", "In our tests on oxides of divalent Mn or Ni, the gap in r²SCAN with a U was mostly too narrow, by up to 1.8 eV.", "r²SCAN+U can choose the wrong magnetic order, or give one to a crystal that really has none."], "caution": "Some of these results are doubtful; see the notes after them.", "structure": {"cell": {"a": 5.998, "b": 6.157, "c": 8.508}, "sites": [["Ni", "4c", 0.25, 0.25, 0.25], ["In", "4a", 0, 0, 0], ["Ga", "4e", 0, 0.25, 0.6275], ["O", "8h", 0, 0.0074, 0.2524], ["O", "8i", 0.2499, 0.25, 0.4945]], "relaxed_in": "r²SCAN+U (U = 2.4 eV on Ni)", "starting_structure": "a calculated one from the Alexandria database"}, "values": {"electronic_permittivity": 4.02, "refractive_index": 2.0, "principal_refractive_indices": [1.99, 2.001, 2.023], "birefringence": 0.034, "reflectance_below_the_gap": 0.112, "electronic_polarisability_Å3_per_formula_unit": 9.41, "electronic_permittivity_tensor": [[3.96, 0, 0], [0, 4.09, 0], [0, 0, 4.0]], "born_charges_e": [{"site": "Ni", "mean": 2.04, "tensor": [[2.04, 0, 0.04], [0, 2.12, 0], [0.04, 0, 1.97]]}, {"site": "In", "mean": 3.26, "tensor": [[3.12, 0, 0], [0, 3.35, 0.1], [0, 0.1, 3.3]]}, {"site": "Ga", "mean": 3.1, "tensor": [[3.11, 0, 0], [0, 3.11, 0], [0, 0, 3.09]]}, {"site": "O1", "mean": -2.07, "tensor": [[-1.76, 0, 0], [0, -2.4, 0.38], [0, 0.36, -2.04]]}, {"site": "O2", "mean": -2.13, "tensor": [[-2.37, 0, 0.39], [0, -1.88, 0], [0.41, 0, -2.14]]}]}, "ground_state": {"method": "r²SCAN+U", "program": "dft", "energy_above_hull_meV_per_atom": 43, "magnetic_order": "antiferromagnetic"}, "notes_on_the_results": {"notes": ["Those differ slightly, which adds to the error of any difference between the runs, and can by itself fail a check.", "The field's k-mesh was a little too coarse. So HSE06's response is corrected by half of the change that PBEsol+U shows from that mesh to a converged one, since HSE06's electronic permittivity changed by about that share in our tests. Uncorrected, the mean electronic permittivity is 4.00."]}, "run_times": {"this_property": ["HSE06 single point (28 atoms, 18 k-points, spin-polarised): 2.1 min on 16 vCPUs (Intel Xeon).", "HSE06 DFPT permittivity and Born charges with their ground state (28 atoms, 18 k-points, spin-polarised): 25 min on 32 vCPUs (Intel Xeon).", "PBEsol+U single point (28 atoms, 36 k-points, spin-polarised): 41 s on 4 vCPUs (Intel Xeon).", "PBEsol+U single point (28 atoms, 144 k-points, spin-polarised): 24 s on 16 vCPUs (Intel Xeon).", "PBEsol+U single point with band energies, 2 runs (28 atoms, 144 k-points, spin-polarised): 15 s (bands at 4 k-points) and 39 s (bands at 72 k-points) on 16 vCPUs (Intel Xeon).", "PBEsol+U DFPT permittivity and Born charges with their ground state (28 atoms, 18 k-points, spin-polarised): 3.0 min on 16 vCPUs (Intel Xeon).", "PBEsol+U DFPT permittivity and Born charges with their ground state (28 atoms, 72 k-points, further k-points of its own for the field's response, spin-polarised): 2.0 min on 16 vCPUs (Intel Xeon).", "Together these used 16 vCPU-hours."]}}